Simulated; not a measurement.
{"formula": "SrLaY2Co", "space_group": "P4/mmm", "property": "magnetic ground state among collinear orders", "method": {"name": "r²SCAN", "program": "dft", "known_error": "On metals of V to Ni other than oxides and halides in our tests, it told rightly whether a magnet has a net moment or is an antiferromagnet in 82 of 96, made strong magnets' net moments 14% too large on average, and gave moments to 13 of 22 that have no magnetic order. Its competing phases and elements may have used any of our builds. Put on one zero, their energies agreed within 0.13 meV per atom in nine of ten, but about one magnetic run in fifty ended in another state."}, "notes": ["The moments are spins alone, and a site's is that within a sphere whose radius is about 0.4 of its atom's shortest bond.", "r²SCAN puts the magnetic metals Cr, Fe and Co too low in energy beside many of their compounds, so one that has been made can seem unstable, most of all where that element is among its competing phases.", "Plain r²SCAN's moments in the antiferromagnetic metals that we tested were about right where the measured ones are large, but 1 to 2 μB too high where those are about 2 μB or less. Plain r²SCAN also gives moments, small or large, to many metals that have no magnetic order."], "caution": "Some of these results are doubtful; see the notes after them.", "structure": {"cell": {"a": 5.56, "c": 5.403}, "sites": [["Sr", "1a", 0, 0, 0], ["La", "1c", 0.5, 0.5, 0], ["Y", "2e", 0, 0.5, 0.5], ["Co", "1d", 0.5, 0.5, 0.5]], "relaxed_in": "r²SCAN", "starting_structure": "a calculated one from the Alexandria database"}, "values": {"magnetic_order": "antiferromagnetic", "kind_of_order_is_decided_in_this_method": true, "net_moment_μB_per_formula_unit": 0.0, "site_moments_μB": {"Y": [0.14, -0.14], "Co": [0.84, -0.84]}, "list_of_orders": [{"order": "the ground state's order (spins opposed in all of the Co–Co pairs at 5.35 Å and none at 5.55 Å)", "energy_meV_per_magnetic_atom": -32}, {"order": "spins opposed in all of the Co–Co pairs at 5.35 Å and half at 5.55 Å", "energy_meV_per_magnetic_atom": -25}, {"order": "spins opposed in all of the Co–Co pairs at 5.35 Å and all at 5.55 Å (0.7 μB on Co)", "energy_meV_per_magnetic_atom": -12.6}, {"order": "no moments", "energy_meV_per_magnetic_atom": 0}]}, "ground_state": {"method": "r²SCAN", "program": "dft", "energy_above_hull_meV_per_atom": 91}, "notes_on_the_results": {"notes": ["By their coarse meshes of k-points, the list's energies can be several meV off.", "Spins are opposed in all of the Co–Co pairs at 5.40 Å and in none at 5.56 Å. The spins form alternating (001) layers, 5.4 Å apart. Only some starts reach its moments, and DFT often gives such a metal moments that the real one lacks, so this one's may not be real.", "This is the lowest state found from nine collinear starts. The list's distances and energies, per Co, are from rougher runs with fewer k-points, on the structure relaxed from parallel spins. With the two compared states relaxed and with the full k-points, this state lies 34 meV per Co below the state without moments."]}}